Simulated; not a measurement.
{"formula": "Ba3Mo2O6N2", "space_group": "R-3m", "property": "lattice thermal conductivity", "of": {"temperature_K": 300}, "method": {"name": "harmonic phonons by finite displacements in r²SCAN", "program": "Our DFT code for the forces and phonopy 4.13 for the interpolation, with our own scripts for the force constants and sums", "known_error": "In our tests of r²SCAN, 11 of 136 crystals with a measured structure had an imaginary mode, and in 7 crystals whose lowest mode was at 20i to 73i cm⁻¹, VASP's lay within 9 cm⁻¹ of it."}, "notes": ["The remaining notes are on the crystal's structure and ground state.", "In a wide-gap oxide of Ti, V, Nb, Ta, Mo or W, the gap in r²SCAN is typically 0 to 15% below the measured edge of absorption, by our tests."], "caution": "Some of these results are doubtful; see the notes after them.", "structure": {"cell": {"a": 5.99, "c": 21.422}, "sites": [["Ba", "3a", 0, 0, 0], ["Ba", "6c", 0, 0, 0.2016], ["Mo", "6c", 0, 0, 0.4068], ["O", "18h", 0.167, 0.833, 0.1017], ["N", "6c", 0, 0, 0.3263]], "relaxed_in": "r²SCAN", "starting_structure": "a calculated one from the Materials Project"}, "values": {"conductivity_W_per_m_K": null}, "ground_state": {"method": "r²SCAN", "program": "our DFT code", "energy_above_hull_meV_per_atom": 9, "magnetic_order": "none"}, "notes_on_the_results": {"notes": ["No conductivity was calculated, since the Boltzmann equation needs every phonon to be real.", "There are imaginary modes at 2 of the 4 wavevectors that were calculated. The lowest calculated mode is 32i cm⁻¹ at Γ. It has 100% of its kinetic energy on O, and moves the atoms mostly perpendicular to c. O moves furthest. So the crystal would distort at 0 K, unless zero-point motion prevents it. Heat can make such a structure stable, which harmonic phonons can't show.", "The remaining notes are on the crystal's structure and ground state.", "The crystal lies 9 meV per atom above another structure of this formula, one from our own calculations in space group C2."]}, "run_times": {"this_property": ["Our DFT code, r²SCAN single point (13 atoms, 128 k-points): 11 s on 4 vCPUs (AMD EPYC).", "Our DFT code, r²SCAN single point, 44 runs: from 10 s (13 atoms, 128 k-points) to 24 s (26 atoms, 64 k-points) on 16 vCPUs (AMD EPYC), summing to 13 min.", "Our DFT code, r²SCAN DFPT permittivity and Born charges with their ground state (13 atoms, 50 k-points, further k-points of its own for the field's response): 14 s on 16 vCPUs (AMD EPYC).", "phonopy, phonon spectrum and thermal properties from given force constants (13 atoms): 3 s on 4 vCPUs (AMD EPYC).", "phonopy, phonon density of states from given force constants (13 atoms): 2 s on 4 vCPUs (AMD EPYC).", "Together these used 3.6 vCPU-hours."]}}